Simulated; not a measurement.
{"formula": "KBeTiTe3", "space_group": "P2_1/m", "property": "Bader charges", "method": {"name": "r²SCAN+rVV10, with Bader's analysis of the density", "program": "our DFT code", "known_error": "In our tests on over 100 crystals, our DFT code's and VASP's mean charges of an element differed by 0.01 e in the median, and by about 0.3 e at most, in perchlorates, where our DFT code's match a calculation with all the electrons."}, "notes": ["Sites are numbered by element in the order of the structure's list, and are given only where an element's atoms differ by 0.05 e or more.", "A Bader charge is not an oxidation state: in a salt it's usually smaller, and in an alloy it also counts how the atoms share the space.", "Our own script averages the atoms' charges, and gives any maximum of the density on a bond between two like atoms of a non-metal or metalloid to those atoms.", "Electrons between the atoms, as in an electride, count as an atom's unless the density has a maximum there.", "The values leave out spin–orbit coupling.", "The remaining notes are on the crystal's structure and ground state.", "r²SCAN+rVV10 can give a metal moments that are too large, or that the real one lacks, and can choose the wrong order."], "caution": "The crystal's structure or ground state is in some doubt; see the notes after the results.", "values": {"mean_charges_e": {"K": 0.8, "Be": 1.55, "Ti": 1.44, "Te": -1.26}, "charges_of_unlike_sites_e": {"Te1": -1.25, "Te2": -1.05, "Te3": -1.49}, "mean_basin_volumes_Å3": {"K": 21.9, "Be": 3.0, "Ti": 12.0, "Te": 44.1}}, "structure": {"cell": {"a": 9.495, "b": 4.005, "c": 9.757, "beta": 111.46}, "sites": [["K", "2e", 0.1879, 0.25, 0.2341], ["Be", "2e", 0.0771, 0.25, 0.5946], ["Ti", "2e", 0.6408, 0.25, 0.1236], ["Te", "2e", 0.138, 0.25, 0.8586], ["Te", "2e", 0.5369, 0.25, 0.8222], ["Te", "2e", 0.7961, 0.25, 0.4602]], "relaxed_in": "r²SCAN+rVV10", "starting_structure": "a calculated one from the Alexandria database"}, "ground_state": {"method": "r²SCAN+rVV10", "program": "our DFT code", "energy_above_hull_meV_per_atom": 20, "magnetic_order": "ferromagnetic", "kind_of_order_is_decided_in_this_method": false}, "notes_on_the_results": {"notes": ["The basins leave out 2% of the cell, where the density is under 0.001 electrons per bohr³.", "The remaining notes are on the crystal's structure and ground state.", "The magnetic order is undecided, since the lowest states are too close to rank with confidence.", "The ground state's bands, in r²SCAN+rVV10, touch or overlap only slightly, and that functional can close a real gap."]}, "run_times": {"this_property": ["Our DFT code, r²SCAN+rVV10 single point with Bader charges (12 atoms, 280 k-points, spin-polarised): 1.7 min on 16 vCPUs (Intel Xeon)."]}}